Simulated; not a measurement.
{"formula": "Sc2Ni2Bi", "space_group": "P4/mbm", "property": "Bader charges", "method": {"name": "r²SCAN, with Bader's analysis of the density", "program": "our DFT code", "known_error": "In our tests on over 100 crystals, our DFT code's and VASP's mean charges of an element differed by 0.01 e in the median, and by about 0.3 e at most, in perchlorates, where our DFT code's match a calculation with all the electrons."}, "notes": ["A Bader charge is not an oxidation state: in a salt it's usually smaller, and in an alloy it also counts how the atoms share the space.", "Our own script averages the atoms' charges, and gives any maximum of the density on a bond between two like atoms of a non-metal or metalloid to those atoms.", "Electrons between the atoms, as in an electride, count as an atom's unless the density has a maximum there.", "The values leave out spin–orbit coupling."], "values": {"mean_charges_e": {"Sc": 1.5, "Ni": -1.14, "Bi": -0.72}, "mean_basin_volumes_Å3": {"Sc": 11.2, "Ni": 18.7, "Bi": 28.2}}, "structure": {"cell": {"a": 7.229, "c": 3.367}, "sites": [["Sc", "4g", 0.1628, 0.6628, 0], ["Ni", "4h", 0.3782, 0.8782, 0.5], ["Bi", "2b", 0, 0, 0.5]], "relaxed_in": "r²SCAN", "starting_structure": "a calculated one from the Alexandria database"}, "ground_state": {"method": "r²SCAN", "program": "our DFT code", "energy_above_hull_meV_per_atom": 145, "magnetic_order": "none"}, "run_times": {"this_property": ["Our DFT code, r²SCAN single point with Bader charges (10 atoms, 504 k-points): 26 s on 4 vCPUs (AMD EPYC)."]}}